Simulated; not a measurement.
{"formula": "CuAlTe2", "space_group": "I-42d", "property": "point defect", "of": {"defect": "Cu vacancy"}, "method": {"name": "HSE06 supercell at one k-point, with the atoms held where r²SCAN+rVV10 left them after a search in PBEsol, and corrected for its size", "program": "VASP 6.6.1, with our DFT code for the band gap and the permittivities, and pydefect 0.10.1 for the correction", "known_error": "This sort of defect wasn't checked systematically, but donors' levels deeper than 0.1 eV were 0.3 eV from measured ones on average, and anion vacancies' 0.5 eV."}, "notes": ["Charges from +1 to −1 were calculated, in a supercell of 48 atoms whose images lie 11.2 Å apart. There, at one mean-value k-point, away from Γ, VASP relaxed six defect structures with PBEsol, and then, with r²SCAN+rVV10, the best at each charge that the defect held. A relaxation stops, often at its first step in the second functional, once it is predicted to gain under 4 meV more in the first or 8 meV in the second, and that gain is counted. One that runs out of steps may have up to 50 meV left. The size correction (after Kumagai and Oba) uses a static permittivity of 9.9 to 10.3 by axis.", "A shallow level's depth isn't the hybrid's own, since the model takes its mass and permittivity from the study in r²SCAN.", "The remaining notes are on the crystal's structure and ground state.", "r²SCAN+rVV10 puts Cu's and Ag's filled d levels too high, so such a compound's gap is typically 0.6 to 1.1 eV too narrow, and can close.", "With spin–orbit coupling a gap in r²SCAN+rVV10 is usually too narrow, so it needn't be nearer the real one than the gap without."], "caution": "Some of these results are doubtful; see the notes after them.", "values": {"host_band_gap_eV": 2.26, "stable_charges": [0, -1], "transition_levels": [{"charges": "0/-1", "above_valence_band_eV": 0.06, "below_conduction_band_eV": 2.21, "kind": "shallow acceptor"}]}, "structure": {"cell": {"a": 6.014, "c": 11.955}, "sites": [["Cu", "4a", 0, 0, 0], ["Al", "4b", 0, 0, 0.5], ["Te", "8d", 0.2408, 0.25, 0.125]], "relaxed_in": "r²SCAN+rVV10", "starting_structure": "a calculated one from the Materials Project"}, "ground_state": {"method": "r²SCAN+rVV10", "program": "our DFT code", "energy_above_hull_meV_per_atom": 0, "magnetic_order": "none"}, "notes_on_the_results": {"notes": ["VASP then ran HSE06 on two of the defect's structures and on the perfect cell, with the atoms held. Those are the states that were stable in r²SCAN or might become so, and the hybrid hasn't tested any other charge. The valence-band top is the perfect cell's highest level, moved by r²SCAN's step from its k-point to the true top, and the gap of 2.3 eV is HSE06's by our DFT code. These values leave out spin–orbit coupling, which narrows the ground state's gap by 0.16 eV.", "As the Fermi level rises through the gap, the defect's charge goes from 0 to −1. (0/−1) is shallow: no deeper state of its hole was found, and a hydrogen-like model with a calculated band mass of 0.41 free-electron masses binds it by roughly 0.056 eV. No positive state was found to be stable in the gap.", "Counting from the valence-band top, the study from r²SCAN+rVV10's energies, in the same gap, has (0/−1) shallow, about 0.056 eV from the valence-band top by a hydrogen-like model.", "At a charge of −1, its 4 nearest Te (at first 2.57 Å away) move about 0.1 Å inwards.", "In HSE06 some of the charge is in a band at a charge of 0, so that state is left out.", "These further numbers aren't settled. A state at a charge of 0 isn't counted, since some of the charge is in a band. If it is counted, then by HSE06's own states, at 0 and −1, (0/−1) lies 0.06 eV above the valence-band top. The energy of so spread a hole depends on the cell. At its one k-point, the perfect crystal's highest filled level lies 0.18 eV below the valence-band top, and the hole gains up to 0.10 eV by exchange with itself."]}, "run_times": {"this_property": ["Our DFT code, r²SCAN single point, 2 runs (8 atoms): 8 s (75 k-points) and 12 s (200 k-points) on 4 vCPUs (AMD EPYC).", "Our DFT code, r²SCAN single point with band energies, 3 runs (8 atoms): from 6 s (5×5×5 k-mesh, bands at 4 k-points) to 10 s (75 k-points, bands at 49 k-points) on 4 vCPUs (AMD EPYC), summing to 23 s.", "Our DFT code, HSE06 single point with band energies (8 atoms, 75 k-points, bands at 4 k-points): 73 s on 16 vCPUs (AMD EPYC).", "Our DFT code, r²SCAN DFPT Γ-point phonons, permittivity and Born charges with their ground state (8 atoms, 75 k-points, 7×7×7 k-mesh for the density and further k-points of its own for the field's response): 46 s on 16 vCPUs (AMD EPYC).", "pydefect, finite-size charge corrections, 6 runs: 2 to 3 s each on 4 vCPUs, summing to 17 s.", "Its runs, timed or not, include those on the perfect crystal, and the semilocal search for the defect's structures."]}}